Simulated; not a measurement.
{"material": "amorphous Zr₁O₁.₇₁N₀.₁₉ on 4H-SiC", "family": "amorphous insulators on GaN and silicon carbide", "design": {"channel": "4H-SiC", "host": "Zr", "guest": null, "share": 0.4, "nitrogen": 0.1}, "what": "one periodic stack of amorphous Zr₁O₁.₇₁N₀.₁₉ and 4H-SiC(0001), with two interfaces", "formula": "Zr33C120H24N8O66Si120", "method": "Quenched from the melt with the learned potential PET-MAD, and partly relaxed in r²SCAN with the channel's inner planes held. The barriers use this stack's line-up, HSE06 edges for the channel, and dielectric-dependent PBE0 edges for the vibrating glass. The channel is two mirrored halves, whose backs are capped with hydrogen and face each other across a gap.", "check_against_measurements": {"summary": "Barriers for holes were compared with 18 photoemission values from three groups, mostly of simple oxides on GaN. A change of insulator within one group's values was 0.63 eV off, against 1.03 eV for predicting no change, but among the metal oxides alone it was hardly better than predicting no change. Barriers for electrons failed the same check (1.6 eV off, no better than no change), and oxynitrides, the interface's own dipole and the other properties are unchecked.", "properties": {"barrier for holes": {"bar": "missed, with an error in a change of 0.63 eV, where 0.5 was allowed and predicting no change gives 1.03", "least_change_taken_as_resolved": "0.65 eV"}}, "failed": {"barrier for electrons": "an error in a change of 1.63 eV, against a bar of 0.50 and 1.60 for predicting no change"}}, "caveats": ["The hybrid's gaps of these glasses can miss those of real films by about 2 eV either way. Silica's is 9.9 eV against a measured 8.9 (Afanas'ev and Stesmans, 2000), and MgO's barriers on GaN are 2.3 eV for holes and 0.1 for electrons, against a measured 1.2 and 2.8 (Supardan and colleagues, 2019)."], "caution": "Some of these results are doubtful; see the notes after them.", "quench_ps": 13.8, "barriers_ev": {"electrons": -0.01, "holes": 1.608}, "r2scan_gap_at_one_k_point_ev": 2.518, "largest_force_left_ev_angstrom": 0.189, "structure_from_learned_potential": {"lattice_angstrom": [[9.228, 5.328, 0.0], [-9.228, 5.328, 0.0], [0.0, 0.0, 43.721]], "sites_fractional": [["Si", 0.9952, 0.4945, 0.626], ["Si", 0.1693, 0.8337, 0.6273], ["Si", 0.0024, 0.0042, 0.6277], ["Si", 0.1715, 0.3356, 0.6298], ["Si", 0.3298, 0.6643, 0.6285], ["Si", 0.3366, 0.1648, 0.6269], ["Si", 0.5, 0.5054, 0.6284], ["Si", 0.6717, 0.8364, 0.6279], ["Si", 0.5028, 0.0018, 0.6277], ["Si", 0.665, 0.335, 0.6256], ["Si", 0.8354, 0.6662, 0.6266], ["Si", 0.832, 0.1668, 0.6259], ["C", 0.1643, 0.6644, 0.613], ["C", 0.3354, 0.9989, 0.6125], ["C", 0.1698, 0.1682, 0.6134], ["C", 0.3336, 0.5012, 0.6132], ["C", 0.5008, 0.8325, 0.6145], ["C", 0.4985, 0.3364, 0.6131], ["C", 0.6685, 0.6683, 0.613], ["C", 0.8351, 0.0015, 0.6125], ["C", 0.6665, 0.1676, 0.6119], ["C", 0.8331, 0.5001, 0.6115], ["C", 0.0022, 0.836, 0.6135], ["C", 0.0023, 0.3317, 0.6132], ["Si", 0.1663, 0.6661, 0.5695], ["Si", 0.3336, 0.9997, 0.5693], ["Si", 0.1672, 0.1672, 0.5698], ["Si", 0.3332, 0.5, 0.5699], ["Si", 0.5, 0.8328, 0.5702], ["Si", 0.4992, 0.3342, 0.5695], ["Si", 0.6666, 0.6668, 0.5696], ["Si", 0.8336, 0.0, 0.5693], ["Si", 0.6664, 0.1665, 0.569], ["Si", 0.8334, 0.5002, 0.5688], ["Si", 0.0005, 0.8341, 0.5697], ["Si", 0.001, 0.3331, 0.5696], ["C", 0.1667, 0.5, 0.5549], ["C", 0.3333, 0.8333, 0.5549], ["C", 0.1667, 1.0, 0.5549], ["C", 0.3333, 0.3333, 0.5549], ["C", 0.5, 0.6667, 0.5549], ["C", 0.5, 0.1667, 0.5549], ["C", 0.6667, 0.5, 0.5549], ["C", 0.8333, 0.8333, 0.5549], ["C", 0.6667, 1.0, 0.5549], ["C", 0.8333, 0.3333, 0.5549], ["C", 0.0, 0.6667, 0.5549], ["C", 0.0, 0.1667, 0.5549], ["Si", 0.1667, 0.5, 0.5116], ["Si", 0.3333, 0.8333, 0.5116], ["Si", 0.1667, 1.0, 0.5116], ["Si", 0.3333, 0.3333, 0.5116], ["Si", 0.5, 0.6667, 0.5116], ["Si", 0.5, 0.1667, 0.5116], ["Si", 0.6667, 0.5, 0.5116], ["Si", 0.8333, 0.8333, 0.5116], ["Si", 0.6667, 1.0, 0.5116], ["Si", 0.8333, 0.3333, 0.5116], ["Si", 0.0, 0.6667, 0.5116], ["Si", 0.0, 0.1667, 0.5116], ["C", 0.1667, 0.6667, 0.4972], ["C", 0.3333, 0.0, 0.4972], ["C", 0.1667, 0.1667, 0.4972], ["C", 0.3333, 0.5, 0.4972], ["C", 0.5, 0.8333, 0.4972], ["C", 0.5, 0.3333, 0.4972], ["C", 0.6667, 0.6667, 0.4972], ["C", 0.8333, 0.0, 0.4972], ["C", 0.6667, 0.1667, 0.4972], ["C", 0.8333, 0.5, 0.4972], ["C", 0.0, 0.8333, 0.4972], ["C", 0.0, 0.3333, 0.4972], ["Si", 0.1667, 0.6667, 0.454], ["Si", 0.3333, 0.0, 0.454], ["Si", 0.1667, 0.1667, 0.454], ["Si", 0.3333, 0.5, 0.454], ["Si", 0.5, 0.8333, 0.454], ["Si", 0.5, 0.3333, 0.454], ["Si", 0.6667, 0.6667, 0.454], ["Si", 0.8333, 0.0, 0.454], ["Si", 0.6667, 0.1667, 0.454], ["Si", 0.8333, 0.5, 0.454], ["Si", 0.0, 0.8333, 0.454], ["Si", 0.0, 0.3333, 0.454], ["C", 1.0, 0.5, 0.4398], ["C", 0.1667, 0.8333, 0.4398], ["C", 0.0, 0.0, 0.4398], ["C", 0.1667, 0.3333, 0.4398], ["C", 0.3333, 0.6667, 0.4398], ["C", 0.3333, 0.1667, 0.4398], ["C", 0.5, 0.5, 0.4398], ["C", 0.6667, 0.8333, 0.4398], ["C", 0.5, 1.0, 0.4398], ["C", 0.6667, 0.3333, 0.4398], ["C", 0.8333, 0.6667, 0.4398], ["C", 0.8333, 0.1667, 0.4398], ["Si", 1.0, 0.5, 0.3964], ["Si", 0.1667, 0.8333, 0.3964], ["Si", 0.0, 0.0, 0.3964], ["Si", 0.1667, 0.3333, 0.3964], ["Si", 0.3333, 0.6667, 0.3964], ["Si", 0.3333, 0.1667, 0.3964], ["Si", 0.5, 0.5, 0.3964], ["Si", 0.6667, 0.8333, 0.3964], ["Si", 0.5, 1.0, 0.3964], ["Si", 0.6667, 0.3333, 0.3964], ["Si", 0.8333, 0.6667, 0.3964], ["Si", 0.8333, 0.1667, 0.3964], ["C", 0.1667, 0.6667, 0.382], ["C", 0.3333, 0.0, 0.382], ["C", 0.1667, 0.1667, 0.382], ["C", 0.3333, 0.5, 0.382], ["C", 0.5, 0.8333, 0.382], ["C", 0.5, 0.3333, 0.382], ["C", 0.6667, 0.6667, 0.382], ["C", 0.8333, 0.0, 0.382], ["C", 0.6667, 0.1667, 0.382], ["C", 0.8333, 0.5, 0.382], ["C", 0.0, 0.8333, 0.382], ["C", 0.0, 0.3333, 0.382], ["H", 0.1667, 0.6667, 0.3575], ["H", 0.3333, 0.0, 0.3575], ["H", 0.1667, 0.1667, 0.3575], ["H", 0.3333, 0.5, 0.3575], ["H", 0.5, 0.8333, 0.3575], ["H", 0.5, 0.3333, 0.3575], ["H", 0.6667, 0.6667, 0.3575], ["H", 0.8333, 0.0, 0.3575], ["H", 0.6667, 0.1667, 0.3575], ["H", 0.8333, 0.5, 0.3575], ["H", 0.0, 0.8333, 0.3575], ["H", 0.0, 0.3333, 0.3575], ["Si", 0.0036, 0.5046, 0.9989], ["Si", 0.171, 0.8371, 0.0006], ["Si", 0.9997, 0.9987, 0.0005], ["Si", 0.1659, 0.3336, 0.9995], ["Si", 0.3325, 0.665, 0.9995], ["Si", 0.3328, 0.1713, 0.9983], ["Si", 0.5019, 0.499, 0.9977], ["Si", 0.6654, 0.8315, 0.9996], ["Si", 0.5018, 0.0007, 1.0], ["Si", 0.6643, 0.3326, 0.0001], ["Si", 0.8377, 0.6689, 0.0011], ["Si", 0.8318, 0.1668, 0.9995], ["C", 0.1686, 0.6684, 0.0143], ["C", 0.3364, 0.0049, 0.0132], ["C", 0.166, 0.1675, 0.014], ["C", 0.3345, 0.4995, 0.0132], ["C", 0.4992, 0.8324, 0.0138], ["C", 0.4993, 0.334, 0.014], ["C", 0.6681, 0.6667, 0.0137], ["C", 0.8319, 0.9995, 0.0136], ["C", 0.6665, 0.167, 0.0145], ["C", 0.8345, 0.4999, 0.0135], ["C", 0.0027, 0.8344, 0.015], ["C", 0.9997, 0.3353, 0.0133], ["Si", 0.167, 0.6667, 0.0575], ["Si", 0.3342, 0.0014, 0.0572], ["Si", 0.1669, 0.1672, 0.0573], ["Si", 0.3337, 0.4998, 0.057], ["Si", 0.4998, 0.8331, 0.0574], ["Si", 0.4995, 0.3334, 0.0572], ["Si", 0.6666, 0.6665, 0.0573], ["Si", 0.8328, 0.9999, 0.0573], ["Si", 0.6664, 0.1666, 0.0576], ["Si", 0.8336, 0.4998, 0.0573], ["Si", 0.0005, 0.8335, 0.0579], ["Si", 0.9999, 0.3338, 0.0571], ["C", 0.1667, 0.5, 0.0719], ["C", 0.3333, 0.8333, 0.0719], ["C", 0.1667, 1.0, 0.0719], ["C", 0.3333, 0.3333, 0.0719], ["C", 0.5, 0.6667, 0.0719], ["C", 0.5, 0.1667, 0.0719], ["C", 0.6667, 0.5, 0.0719], ["C", 0.8333, 0.8333, 0.0719], ["C", 0.6667, 1.0, 0.0719], ["C", 0.8333, 0.3333, 0.0719], ["C", 0.0, 0.6667, 0.0719], ["C", 0.0, 0.1667, 0.0719], ["Si", 0.1667, 0.5, 0.1152], ["Si", 0.3333, 0.8333, 0.1152], ["Si", 0.1667, 1.0, 0.1152], ["Si", 0.3333, 0.3333, 0.1152], ["Si", 0.5, 0.6667, 0.1152], ["Si", 0.5, 0.1667, 0.1152], ["Si", 0.6667, 0.5, 0.1152], ["Si", 0.8333, 0.8333, 0.1152], ["Si", 0.6667, 1.0, 0.1152], ["Si", 0.8333, 0.3333, 0.1152], ["Si", 0.0, 0.6667, 0.1152], ["Si", 0.0, 0.1667, 0.1152], ["C", 0.1667, 0.6667, 0.1296], ["C", 0.3333, 0.0, 0.1296], ["C", 0.1667, 0.1667, 0.1296], ["C", 0.3333, 0.5, 0.1296], ["C", 0.5, 0.8333, 0.1296], ["C", 0.5, 0.3333, 0.1296], ["C", 0.6667, 0.6667, 0.1296], ["C", 0.8333, 0.0, 0.1296], ["C", 0.6667, 0.1667, 0.1296], ["C", 0.8333, 0.5, 0.1296], ["C", 0.0, 0.8333, 0.1296], ["C", 0.0, 0.3333, 0.1296], ["Si", 0.1667, 0.6667, 0.1728], ["Si", 0.3333, 0.0, 0.1728], ["Si", 0.1667, 0.1667, 0.1728], ["Si", 0.3333, 0.5, 0.1728], ["Si", 0.5, 0.8333, 0.1728], ["Si", 0.5, 0.3333, 0.1728], ["Si", 0.6667, 0.6667, 0.1728], ["Si", 0.8333, 0.0, 0.1728], ["Si", 0.6667, 0.1667, 0.1728], ["Si", 0.8333, 0.5, 0.1728], ["Si", 0.0, 0.8333, 0.1728], ["Si", 0.0, 0.3333, 0.1728], ["C", 1.0, 0.5, 0.187], ["C", 0.1667, 0.8333, 0.187], ["C", 0.0, 0.0, 0.187], ["C", 0.1667, 0.3333, 0.187], ["C", 0.3333, 0.6667, 0.187], ["C", 0.3333, 0.1667, 0.187], ["C", 0.5, 0.5, 0.187], ["C", 0.6667, 0.8333, 0.187], ["C", 0.5, 1.0, 0.187], ["C", 0.6667, 0.3333, 0.187], ["C", 0.8333, 0.6667, 0.187], ["C", 0.8333, 0.1667, 0.187], ["Si", 1.0, 0.5, 0.2304], ["Si", 0.1667, 0.8333, 0.2304], ["Si", 0.0, 0.0, 0.2304], ["Si", 0.1667, 0.3333, 0.2304], ["Si", 0.3333, 0.6667, 0.2304], ["Si", 0.3333, 0.1667, 0.2304], ["Si", 0.5, 0.5, 0.2304], ["Si", 0.6667, 0.8333, 0.2304], ["Si", 0.5, 1.0, 0.2304], ["Si", 0.6667, 0.3333, 0.2304], ["Si", 0.8333, 0.6667, 0.2304], ["Si", 0.8333, 0.1667, 0.2304], ["C", 0.1667, 0.6667, 0.2448], ["C", 0.3333, 0.0, 0.2448], ["C", 0.1667, 0.1667, 0.2448], ["C", 0.3333, 0.5, 0.2448], ["C", 0.5, 0.8333, 0.2448], ["C", 0.5, 0.3333, 0.2448], ["C", 0.6667, 0.6667, 0.2448], ["C", 0.8333, 0.0, 0.2448], ["C", 0.6667, 0.1667, 0.2448], ["C", 0.8333, 0.5, 0.2448], ["C", 0.0, 0.8333, 0.2448], ["C", 0.0, 0.3333, 0.2448], ["H", 0.1667, 0.6667, 0.2693], ["H", 0.3333, 0.0, 0.2693], ["H", 0.1667, 0.1667, 0.2693], ["H", 0.3333, 0.5, 0.2693], ["H", 0.5, 0.8333, 0.2693], ["H", 0.5, 0.3333, 0.2693], ["H", 0.6667, 0.6667, 0.2693], ["H", 0.8333, 0.0, 0.2693], ["H", 0.6667, 0.1667, 0.2693], ["H", 0.8333, 0.5, 0.2693], ["H", 0.0, 0.8333, 0.2693], ["H", 0.0, 0.3333, 0.2693], ["O", 0.6084, 0.0056, 0.9052], ["Zr", 0.0647, 0.6527, 0.6927], ["Zr", 0.5188, 0.8517, 0.8195], ["Zr", 0.1166, 0.4541, 0.8209], ["O", 0.8168, 0.6538, 0.8453], ["Zr", 0.2757, 0.014, 0.8014], ["O", 0.057, 0.2908, 0.8539], ["O", 0.0345, 0.5673, 0.902], ["O", 0.1273, 0.8547, 0.8953], ["O", 0.3181, 0.4601, 0.909], ["O", 0.3987, 0.9247, 0.7933], ["O", 0.4381, 0.7136, 0.7791], ["O", 0.5908, 0.2214, 0.7218], ["O", 0.8219, 0.1638, 0.6637], ["Zr", 0.9621, 0.8593, 0.8702], ["O", 0.0376, 0.0966, 0.724], ["O", 0.698, 0.848, 0.6657], ["O", 0.2284, 0.022, 0.7199], ["O", 0.9791, 0.7369, 0.7183], ["Zr", 0.8717, 0.1371, 0.8741], ["O", 0.8753, 0.8154, 0.7814], ["O", 0.418, 0.2118, 0.7773], ["O", 0.8632, 0.6939, 0.9032], ["O", 0.9978, 0.5516, 0.8432], ["Zr", 0.0289, 0.7131, 0.933], ["O", 0.5041, 0.6583, 0.721], ["Zr", 0.6305, 0.7244, 0.7595], ["Zr", 0.0179, 0.904, 0.7424], ["O", 0.6881, 0.0598, 0.8443], ["O", 0.2314, 0.1887, 0.8995], ["O", 0.9488, 0.0114, 0.8387], ["O", 0.1725, 0.8384, 0.9632], ["Zr", 0.6911, 0.6727, 0.6932], ["O", 0.6561, 0.3202, 0.9625], ["O", 0.0208, 0.5259, 0.9608], ["O", 0.1345, 0.8287, 0.7733], ["Zr", 0.0026, 0.3847, 0.7502], ["Zr", 0.675, 0.1824, 0.9343], ["O", 0.6948, 0.9176, 0.7882], ["N", 0.9175, 0.9966, 0.8972], ["O", 0.3402, 0.1495, 0.6647], ["Zr", 0.6182, 0.3878, 0.7564], ["O", 0.4064, 0.9187, 0.8543], ["Zr", 0.2516, 0.2563, 0.8534], ["Zr", 0.428, 0.6055, 0.8724], ["O", 0.1564, 0.3324, 0.9615], ["N", 0.1896, 0.3412, 0.6692], ["Zr", 0.7756, 0.2965, 0.6936], ["O", 0.5828, 0.706, 0.8361], ["Zr", 0.0636, 0.1361, 0.9293], ["Zr", 0.9604, 0.6537, 0.8025], ["O", 0.584, 0.7292, 0.9048], ["O", 0.1739, 0.8267, 0.6648], ["Zr", 0.4293, 0.3236, 0.9249], ["Zr", 0.9105, 0.0348, 0.7962], ["Zr", 0.4954, 0.8264, 0.9318], ["O", 0.6515, 0.8157, 0.9614], ["Zr", 0.1597, 0.4851, 0.9282], ["N", 0.7561, 0.4852, 0.7913], ["Zr", 0.316, 0.5175, 0.6994], ["O", 0.5062, 0.5315, 0.6662], ["O", 0.5138, 0.496, 0.7806], ["O", 0.2404, 0.3533, 0.8099], ["O", 0.3656, 0.3344, 0.7218], ["O", 0.8512, 0.192, 0.7225], ["O", 0.1804, 0.5999, 0.7216], ["O", 0.8195, 0.1651, 0.9619], ["O", 0.8888, 0.4563, 0.7228], ["O", 0.6377, 0.4674, 0.9074], ["O", 0.8359, 0.6612, 0.6641], ["Zr", 0.2095, 0.1843, 0.6939], ["O", 0.9985, 0.9936, 0.9634], ["O", 0.3269, 0.1858, 0.9608], ["O", 0.1905, 0.3938, 0.7423], ["N", 0.4405, 0.4293, 0.8569], ["O", 0.7713, 0.2758, 0.8904], ["O", 0.9717, 0.4779, 0.6639], ["O", 0.1088, 0.8409, 0.8342], ["O", 0.3385, 0.1312, 0.8408], ["O", 0.3287, 0.6623, 0.9613], ["O", 0.005, 0.279, 0.9124], ["O", 0.5136, 0.9972, 0.9616], ["O", 0.8528, 0.677, 0.9628], ["Zr", 0.2016, 0.7408, 0.8654], ["Zr", 0.8113, 0.4876, 0.8778], ["N", 0.0804, 0.5546, 0.7832], ["O", 0.3164, 0.7081, 0.9031], ["O", 0.6644, 0.3365, 0.6624], ["O", 0.9626, 0.245, 0.7872], ["Zr", 0.2799, 0.7453, 0.7612], ["Zr", 0.6137, 0.5171, 0.8248], ["Zr", 0.5499, 0.1333, 0.8664], ["O", 0.3112, 0.6503, 0.6658], ["O", 0.0064, 0.0224, 0.6656], ["O", 0.68, 0.5634, 0.7318], ["N", 0.5145, 0.4968, 0.9586], ["Zr", 0.4133, 0.0428, 0.7019], ["O", 0.5079, 0.0119, 0.665], ["O", 0.1286, 0.0826, 0.7815], ["O", 0.6479, 0.3535, 0.8492], ["Zr", 0.8556, 0.0299, 0.6971], ["Zr", 0.2889, 0.3047, 0.7685], ["Zr", 0.6804, 0.6501, 0.934], ["N", 0.2922, 0.6339, 0.841], ["N", 0.787, 0.8527, 0.7249], ["O", 0.3802, 0.8789, 0.7269], ["O", 0.4951, 0.1779, 0.9074]]}, "structure_after_r2scan": {"lattice_angstrom": [[9.228, 5.328, 0.0], [-9.228, 5.328, 0.0], [0.0, 0.0, 43.721]], "sites_fractional": [["Si", 0.9954, 0.4955, 0.6257], ["Si", 0.1684, 0.8337, 0.6276], ["Si", 0.0018, 0.0058, 0.6279], ["Si", 0.1719, 0.3374, 0.6299], ["Si", 0.3315, 0.6675, 0.627], ["Si", 0.3342, 0.1656, 0.6272], ["Si", 0.5002, 0.5056, 0.628], ["Si", 0.6712, 0.8367, 0.6273], ["Si", 0.5032, 0.0042, 0.6275], ["Si", 0.665, 0.337, 0.6251], ["Si", 0.8356, 0.6667, 0.6262], ["Si", 0.8311, 0.1681, 0.6257], ["C", 0.1643, 0.6659, 0.6127], ["C", 0.3344, 0.9998, 0.613], ["C", 0.1691, 0.1694, 0.6135], ["C", 0.3339, 0.5026, 0.6129], ["C", 0.5018, 0.8353, 0.614], ["C", 0.4971, 0.336, 0.6131], ["C", 0.6689, 0.6688, 0.6129], ["C", 0.8347, 0.0027, 0.6125], ["C", 0.6663, 0.1694, 0.6117], ["C", 0.8332, 0.5012, 0.6111], ["C", 0.0021, 0.8372, 0.6138], ["C", 0.0022, 0.3324, 0.6132], ["Si", 0.1661, 0.6664, 0.5694], ["Si", 0.3333, 0.9997, 0.5695], ["Si", 0.1671, 0.1675, 0.5699], ["Si", 0.3331, 0.4999, 0.5697], ["Si", 0.5004, 0.8336, 0.5699], ["Si", 0.4988, 0.3339, 0.5695], ["Si", 0.6668, 0.6668, 0.5695], ["Si", 0.8337, 0.0003, 0.5693], ["Si", 0.6664, 0.1668, 0.569], ["Si", 0.8333, 0.5003, 0.5687], ["Si", 0.0006, 0.8343, 0.5698], ["Si", 0.001, 0.333, 0.5696], ["C", 0.1667, 0.5, 0.5549], ["C", 0.3333, 0.8333, 0.5549], ["C", 0.1667, 1.0, 0.5549], ["C", 0.3333, 0.3333, 0.5549], ["C", 0.5, 0.6667, 0.5549], ["C", 0.5, 0.1667, 0.5549], ["C", 0.6667, 0.5, 0.5549], ["C", 0.8333, 0.8333, 0.5549], ["C", 0.6667, 1.0, 0.5549], ["C", 0.8333, 0.3333, 0.5549], ["C", 0.0, 0.6667, 0.5549], ["C", 0.0, 0.1667, 0.5549], ["Si", 0.1667, 0.5, 0.5116], ["Si", 0.3333, 0.8333, 0.5116], ["Si", 0.1667, 1.0, 0.5116], ["Si", 0.3333, 0.3333, 0.5116], ["Si", 0.5, 0.6667, 0.5116], ["Si", 0.5, 0.1667, 0.5116], ["Si", 0.6667, 0.5, 0.5116], ["Si", 0.8333, 0.8333, 0.5116], ["Si", 0.6667, 1.0, 0.5116], ["Si", 0.8333, 0.3333, 0.5116], ["Si", 0.0, 0.6667, 0.5116], ["Si", 0.0, 0.1667, 0.5116], ["C", 0.1667, 0.6667, 0.4972], ["C", 0.3333, 0.0, 0.4972], ["C", 0.1667, 0.1667, 0.4972], ["C", 0.3333, 0.5, 0.4972], ["C", 0.5, 0.8333, 0.4972], ["C", 0.5, 0.3333, 0.4972], ["C", 0.6667, 0.6667, 0.4972], ["C", 0.8333, 0.0, 0.4972], ["C", 0.6667, 0.1667, 0.4972], ["C", 0.8333, 0.5, 0.4972], ["C", 0.0, 0.8333, 0.4972], ["C", 0.0, 0.3333, 0.4972], ["Si", 0.1667, 0.6667, 0.454], ["Si", 0.3333, 0.0, 0.454], ["Si", 0.1667, 0.1667, 0.454], ["Si", 0.3333, 0.5, 0.454], ["Si", 0.5, 0.8333, 0.454], ["Si", 0.5, 0.3333, 0.454], ["Si", 0.6667, 0.6667, 0.454], ["Si", 0.8333, 0.0, 0.454], ["Si", 0.6667, 0.1667, 0.454], ["Si", 0.8333, 0.5, 0.454], ["Si", 0.0, 0.8333, 0.454], ["Si", 0.0, 0.3333, 0.454], ["C", 1.0, 0.5, 0.4398], ["C", 0.1667, 0.8333, 0.4398], ["C", 0.0, 0.0, 0.4398], ["C", 0.1667, 0.3333, 0.4398], ["C", 0.3333, 0.6667, 0.4398], ["C", 0.3333, 0.1667, 0.4398], ["C", 0.5, 0.5, 0.4398], ["C", 0.6667, 0.8333, 0.4398], ["C", 0.5, 1.0, 0.4398], ["C", 0.6667, 0.3333, 0.4398], ["C", 0.8333, 0.6667, 0.4398], ["C", 0.8333, 0.1667, 0.4398], ["Si", 1.0, 0.5, 0.3964], ["Si", 0.1667, 0.8333, 0.3964], ["Si", 0.0, 0.0, 0.3964], ["Si", 0.1667, 0.3333, 0.3964], ["Si", 0.3333, 0.6667, 0.3964], ["Si", 0.3333, 0.1667, 0.3964], ["Si", 0.5, 0.5, 0.3964], ["Si", 0.6667, 0.8333, 0.3964], ["Si", 0.5, 1.0, 0.3964], ["Si", 0.6667, 0.3333, 0.3964], ["Si", 0.8333, 0.6667, 0.3964], ["Si", 0.8333, 0.1667, 0.3964], ["C", 0.1667, 0.6667, 0.382], ["C", 0.3333, 0.0, 0.382], ["C", 0.1667, 0.1667, 0.382], ["C", 0.3333, 0.5, 0.382], ["C", 0.5, 0.8333, 0.382], ["C", 0.5, 0.3333, 0.382], ["C", 0.6667, 0.6667, 0.382], ["C", 0.8333, 0.0, 0.382], ["C", 0.6667, 0.1667, 0.382], ["C", 0.8333, 0.5, 0.382], ["C", 0.0, 0.8333, 0.382], ["C", 0.0, 0.3333, 0.382], ["H", 0.1667, 0.6667, 0.3575], ["H", 0.3333, 0.0, 0.3575], ["H", 0.1667, 0.1667, 0.3575], ["H", 0.3333, 0.5, 0.3575], ["H", 0.5, 0.8333, 0.3575], ["H", 0.5, 0.3333, 0.3575], ["H", 0.6667, 0.6667, 0.3575], ["H", 0.8333, 0.0, 0.3575], ["H", 0.6667, 0.1667, 0.3575], ["H", 0.8333, 0.5, 0.3575], ["H", 0.0, 0.8333, 0.3575], ["H", 0.0, 0.3333, 0.3575], ["Si", 0.0007, 0.5016, 0.9993], ["Si", 0.1691, 0.8333, 0.0003], ["Si", 0.9985, 0.9963, 0.0007], ["Si", 0.1656, 0.3327, 0.9998], ["Si", 0.332, 0.6635, 0.998], ["Si", 0.329, 0.1638, 0.0002], ["Si", 0.5005, 0.4942, 0.9976], ["Si", 0.6653, 0.8275, 0.9995], ["Si", 0.5043, 0.9991, 0.9993], ["Si", 0.662, 0.3263, 0.9998], ["Si", 0.8358, 0.6662, 0.0007], ["Si", 0.8329, 0.1647, 0.0017], ["C", 0.1679, 0.6656, 0.0139], ["C", 0.3361, 0.9997, 0.0134], ["C", 0.164, 0.1654, 0.0145], ["C", 0.3346, 0.4987, 0.0127], ["C", 0.499, 0.8298, 0.0133], ["C", 0.498, 0.3294, 0.0142], ["C", 0.6669, 0.6629, 0.0137], ["C", 0.8311, 0.9957, 0.0142], ["C", 0.6662, 0.1644, 0.0151], ["C", 0.8312, 0.4964, 0.0132], ["C", 0.0015, 0.8317, 0.0148], ["C", 0.0005, 0.3345, 0.0141], ["Si", 0.1671, 0.6663, 0.0573], ["Si", 0.3343, 0.0001, 0.0572], ["Si", 0.1662, 0.1668, 0.0576], ["Si", 0.3338, 0.4999, 0.0568], ["Si", 0.4995, 0.8325, 0.0571], ["Si", 0.4996, 0.3328, 0.0573], ["Si", 0.6664, 0.6657, 0.0572], ["Si", 0.8325, 0.9987, 0.0576], ["Si", 0.666, 0.1661, 0.0579], ["Si", 0.8327, 0.499, 0.0572], ["Si", 0.0002, 0.833, 0.0578], ["Si", 0.0004, 0.3341, 0.0575], ["C", 0.1667, 0.5, 0.0719], ["C", 0.3333, 0.8333, 0.0719], ["C", 0.1667, 1.0, 0.0719], ["C", 0.3333, 0.3333, 0.0719], ["C", 0.5, 0.6667, 0.0719], ["C", 0.5, 0.1667, 0.0719], ["C", 0.6667, 0.5, 0.0719], ["C", 0.8333, 0.8333, 0.0719], ["C", 0.6667, 1.0, 0.0719], ["C", 0.8333, 0.3333, 0.0719], ["C", 0.0, 0.6667, 0.0719], ["C", 0.0, 0.1667, 0.0719], ["Si", 0.1667, 0.5, 0.1152], ["Si", 0.3333, 0.8333, 0.1152], ["Si", 0.1667, 1.0, 0.1152], ["Si", 0.3333, 0.3333, 0.1152], ["Si", 0.5, 0.6667, 0.1152], ["Si", 0.5, 0.1667, 0.1152], ["Si", 0.6667, 0.5, 0.1152], ["Si", 0.8333, 0.8333, 0.1152], ["Si", 0.6667, 1.0, 0.1152], ["Si", 0.8333, 0.3333, 0.1152], ["Si", 0.0, 0.6667, 0.1152], ["Si", 0.0, 0.1667, 0.1152], ["C", 0.1667, 0.6667, 0.1296], ["C", 0.3333, 0.0, 0.1296], ["C", 0.1667, 0.1667, 0.1296], ["C", 0.3333, 0.5, 0.1296], ["C", 0.5, 0.8333, 0.1296], ["C", 0.5, 0.3333, 0.1296], ["C", 0.6667, 0.6667, 0.1296], ["C", 0.8333, 0.0, 0.1296], ["C", 0.6667, 0.1667, 0.1296], ["C", 0.8333, 0.5, 0.1296], ["C", 0.0, 0.8333, 0.1296], ["C", 0.0, 0.3333, 0.1296], ["Si", 0.1667, 0.6667, 0.1728], ["Si", 0.3333, 0.0, 0.1728], ["Si", 0.1667, 0.1667, 0.1728], ["Si", 0.3333, 0.5, 0.1728], ["Si", 0.5, 0.8333, 0.1728], ["Si", 0.5, 0.3333, 0.1728], ["Si", 0.6667, 0.6667, 0.1728], ["Si", 0.8333, 0.0, 0.1728], ["Si", 0.6667, 0.1667, 0.1728], ["Si", 0.8333, 0.5, 0.1728], ["Si", 0.0, 0.8333, 0.1728], ["Si", 0.0, 0.3333, 0.1728], ["C", 1.0, 0.5, 0.187], ["C", 0.1667, 0.8333, 0.187], ["C", 0.0, 0.0, 0.187], ["C", 0.1667, 0.3333, 0.187], ["C", 0.3333, 0.6667, 0.187], ["C", 0.3333, 0.1667, 0.187], ["C", 0.5, 0.5, 0.187], ["C", 0.6667, 0.8333, 0.187], ["C", 0.5, 1.0, 0.187], ["C", 0.6667, 0.3333, 0.187], ["C", 0.8333, 0.6667, 0.187], ["C", 0.8333, 0.1667, 0.187], ["Si", 1.0, 0.5, 0.2304], ["Si", 0.1667, 0.8333, 0.2304], ["Si", 0.0, 0.0, 0.2304], ["Si", 0.1667, 0.3333, 0.2304], ["Si", 0.3333, 0.6667, 0.2304], ["Si", 0.3333, 0.1667, 0.2304], ["Si", 0.5, 0.5, 0.2304], ["Si", 0.6667, 0.8333, 0.2304], ["Si", 0.5, 1.0, 0.2304], ["Si", 0.6667, 0.3333, 0.2304], ["Si", 0.8333, 0.6667, 0.2304], ["Si", 0.8333, 0.1667, 0.2304], ["C", 0.1667, 0.6667, 0.2448], ["C", 0.3333, 0.0, 0.2448], ["C", 0.1667, 0.1667, 0.2448], ["C", 0.3333, 0.5, 0.2448], ["C", 0.5, 0.8333, 0.2448], ["C", 0.5, 0.3333, 0.2448], ["C", 0.6667, 0.6667, 0.2448], ["C", 0.8333, 0.0, 0.2448], ["C", 0.6667, 0.1667, 0.2448], ["C", 0.8333, 0.5, 0.2448], ["C", 0.0, 0.8333, 0.2448], ["C", 0.0, 0.3333, 0.2448], ["H", 0.1667, 0.6667, 0.2693], ["H", 0.3333, 0.0, 0.2693], ["H", 0.1667, 0.1667, 0.2693], ["H", 0.3333, 0.5, 0.2693], ["H", 0.5, 0.8333, 0.2693], ["H", 0.5, 0.3333, 0.2693], ["H", 0.6667, 0.6667, 0.2693], ["H", 0.8333, 0.0, 0.2693], ["H", 0.6667, 0.1667, 0.2693], ["H", 0.8333, 0.5, 0.2693], ["H", 0.0, 0.8333, 0.2693], ["H", 0.0, 0.3333, 0.2693], ["O", 0.6718, 0.012, 0.9084], ["Zr", 0.0299, 0.6479, 0.6917], ["Zr", 0.5005, 0.8583, 0.814], ["Zr", 0.1009, 0.461, 0.8208], ["O", 0.8032, 0.651, 0.8432], ["Zr", 0.2463, 0.013, 0.803], ["O", 0.0326, 0.2841, 0.853], ["O", 0.0264, 0.5654, 0.9031], ["O", 0.1276, 0.8575, 0.8958], ["O", 0.2501, 0.4683, 0.894], ["O", 0.3729, 0.9239, 0.7904], ["O", 0.4164, 0.7143, 0.7766], ["O", 0.5609, 0.2046, 0.7211], ["O", 0.8156, 0.1631, 0.6635], ["Zr", 0.9667, 0.8651, 0.8673], ["O", 0.0258, 0.0965, 0.7234], ["O", 0.6949, 0.8447, 0.665], ["O", 0.2046, 0.0063, 0.7187], ["O", 0.9462, 0.7255, 0.7199], ["Zr", 0.8646, 0.1195, 0.8743], ["O", 0.8479, 0.8145, 0.7809], ["O", 0.393, 0.2121, 0.7829], ["O", 0.8602, 0.7013, 0.9011], ["O", 0.962, 0.5268, 0.8406], ["Zr", 0.0238, 0.7162, 0.9321], ["O", 0.4915, 0.6565, 0.7189], ["Zr", 0.6114, 0.7225, 0.7575], ["Zr", 0.9968, 0.902, 0.7423], ["O", 0.6815, 0.0589, 0.8434], ["O", 0.2767, 0.2343, 0.9064], ["O", 0.8917, 0.981, 0.8391], ["O", 0.1677, 0.8327, 0.9629], ["Zr", 0.6862, 0.6686, 0.6925], ["O", 0.6466, 0.3024, 0.9619], ["O", 0.0085, 0.5185, 0.9613], ["O", 0.1087, 0.8255, 0.7736], ["Zr", 0.9862, 0.3787, 0.7482], ["Zr", 0.7142, 0.1902, 0.9326], ["O", 0.6731, 0.9242, 0.7841], ["N", 0.9727, 0.0242, 0.8949], ["O", 0.3301, 0.1501, 0.6653], ["Zr", 0.5785, 0.3737, 0.754], ["O", 0.4021, 0.9635, 0.8476], ["Zr", 0.2349, 0.2812, 0.8605], ["Zr", 0.4263, 0.6239, 0.8689], ["O", 0.1582, 0.3348, 0.9616], ["N", 0.1914, 0.3454, 0.6696], ["Zr", 0.7448, 0.2757, 0.6941], ["O", 0.5688, 0.7142, 0.8318], ["Zr", 0.0875, 0.1433, 0.9317], ["Zr", 0.9307, 0.6382, 0.8009], ["O", 0.5713, 0.7119, 0.9053], ["O", 0.17, 0.8247, 0.6657], ["Zr", 0.4624, 0.2951, 0.931], ["Zr", 0.8842, 0.029, 0.7963], ["Zr", 0.5049, 0.8332, 0.9321], ["O", 0.6536, 0.8065, 0.9615], ["Zr", 0.1284, 0.4665, 0.9279], ["N", 0.7297, 0.4783, 0.7889], ["Zr", 0.301, 0.5324, 0.6979], ["O", 0.5072, 0.5295, 0.6656], ["O", 0.4915, 0.4982, 0.7797], ["O", 0.2291, 0.3685, 0.8123], ["O", 0.3617, 0.3161, 0.7277], ["O", 0.8343, 0.1827, 0.7227], ["O", 0.1536, 0.5949, 0.7199], ["O", 0.8299, 0.1673, 0.9648], ["O", 0.8649, 0.4428, 0.7209], ["O", 0.6469, 0.4571, 0.9087], ["O", 0.84, 0.6606, 0.6641], ["Zr", 0.2074, 0.1913, 0.6962], ["O", 0.9977, 0.9925, 0.9634], ["O", 0.3149, 0.1648, 0.9629], ["O", 0.1779, 0.3899, 0.7404], ["N", 0.4386, 0.4456, 0.856], ["O", 0.7797, 0.2831, 0.887], ["O", 0.9736, 0.4801, 0.6631], ["O", 0.0941, 0.8299, 0.8341], ["O", 0.2409, 0.1155, 0.8421], ["O", 0.3304, 0.6635, 0.9596], ["O", 0.9798, 0.26, 0.9158], ["O", 0.5258, 0.9993, 0.9613], ["O", 0.8479, 0.6745, 0.9623], ["Zr", 0.2308, 0.7864, 0.8648], ["Zr", 0.8136, 0.495, 0.8748], ["N", 0.0608, 0.5491, 0.7817], ["O", 0.3554, 0.7689, 0.8986], ["O", 0.6637, 0.3427, 0.662], ["O", 0.9527, 0.244, 0.7861], ["Zr", 0.2547, 0.7459, 0.7602], ["Zr", 0.5963, 0.5221, 0.8226], ["Zr", 0.5759, 0.1552, 0.864], ["O", 0.3192, 0.6622, 0.6643], ["O", 0.0041, 0.0254, 0.6657], ["O", 0.6566, 0.5547, 0.7308], ["N", 0.5126, 0.4829, 0.9586], ["Zr", 0.3848, 0.0215, 0.6998], ["O", 0.5093, 0.0189, 0.665], ["O", 0.1022, 0.0776, 0.7816], ["O", 0.6354, 0.3531, 0.8482], ["Zr", 0.8467, 0.0277, 0.6958], ["Zr", 0.262, 0.3048, 0.7717], ["Zr", 0.674, 0.6384, 0.9329], ["N", 0.283, 0.657, 0.8385], ["N", 0.7734, 0.8502, 0.7239], ["O", 0.3654, 0.8646, 0.7249], ["O", 0.5157, 0.155, 0.9081]]}, "definitions": "The barrier for holes is the channel's valence edge less the insulator's, and that for electrons is the insulator's conduction edge less the channel's. By our own rule, the glass's valence edge passes over one filled level for every 20 anions, which in oxides usually puts it 0.2 to 0.7 eV under the highest, and with nitrogen can put it further. Its conduction edge passes over up to as many empty levels that are spread over fewer than ten atoms.", "notes_on_the_results": {"known_limit": "Against 12 measured cases on GaN and SiC, ten of this method's conduction edges were within about 0.8 eV, as often high as low. MgO's was about 3 eV too low, and that of an oxide of Al and Ti 1.5 eV too high. So a change in the barrier for electrons between insulators was no better than predicting none. "}, "run_times": ["r²SCAN and HSE06 on the channel's crystal (8 atoms): 8 s on 16 vCPUs (Intel Xeon).", "melt, quench and vibrations of the glass with PET-MAD, 6 runs (99 atoms): 1,173 to 2,043 s each on 4 vCPUs (AMD EPYC, Intel Xeon).", "r²SCAN relaxation of the glass in the DFT code, 6 runs (99 atoms): 108 to 392 s each on 16 vCPUs (AMD EPYC).", "levels of the glass in the DFT code, once with HSE06 and twice with dielectric-dependent PBE0, 6 runs (99 atoms): 217 to 528 s each on 16 vCPUs (AMD EPYC, Intel Xeon).", "melt and quench of the insulator on the channel with PET-MAD, 10 runs (275 atoms): 702 to 2,005 s each on 16 vCPUs (AMD EPYC, Intel Xeon).", "r²SCAN relaxation of the stack in the DFT code, 10 runs (371 atoms): 228 to 626 s each on 16 vCPUs (AMD EPYC, Intel Xeon)."]}